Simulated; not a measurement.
{"formula": "Ba(IO3)2·H2O", "space_group": "C2/c", "property": "the elastic constants, and the bulk, shear and Young's moduli", "method": {"name": "small strains, starting from the crystal as relaxed in r²SCAN", "program": "our DFT code", "run_in": "r²SCAN", "as_run": ["Our DFT code strained the relaxed crystal, in r²SCAN."], "in_general": "The cell is strained slightly along each independent direction, its atoms are relaxed, and the elastic constants are read from the stresses, in the ground state's own method and magnetic order. The moduli are Hill's means for a dense polycrystal at 0 K. They say how a perfect crystal gives at first, and nothing of when it yields or breaks. Our DFT code, VASP or ABINIT gives the forces and stresses, and our own scripts fit the constants to them. Outside our DFT code they also relax the atoms, and they correct VASP's stress for its cutoff."}, "notes": ["Our DFT code strained the relaxed crystal, in r²SCAN."], "caution": "Some of these results are doubtful; see the notes after them.", "values": {"bulk_modulus_in_GPa": null, "shear_modulus_in_GPa": null, "Young's_modulus_in_GPa": null}, "structure": {"cell": {"a": 13.22, "b": 8.024, "c": 9.031, "beta": 131.3}, "sites": [["Ba", "4e", 0, 0.14, 0.25], ["H", "8f", 0.033, 0.2647, 0.8625], ["I", "8f", 0.1861, 0.4641, 0.6961], ["O", "4e", 0, 0.8045, 0.25], ["O", "8f", 0.0871, 0.3444, 0.0926], ["O", "8f", 0.1467, 0.0493, 0.6335], ["O", "8f", 0.1847, 0.4076, 0.5007]], "relaxed_in": "r²SCAN", "starting_structure": "a measured one from the Crystallography Open Database"}, "notes_on_the_results": {"notes": ["Stiffness: a strain of about 1% moves atoms by up to 0.27 Å, too far for the stresses to be taken as linear in it, so there are no reliable elastic constants. The crystal is very soft along that motion, or unstable. Atoms of the site O1 move furthest, one of them roughly along [101], under the strain ε₂ = −1%, ε₄ = +1.5% (x along a and y in the plane of a and b).", "A linear fit to the stresses all the same gives, in GPa, C₁₁ = 56.6, C₁₂ = 20.3, C₁₃ = 19.2, C₂₂ = 45.5, C₂₃ = 26.8, C₃₃ = 91.3, C₄₄ = 11.3, C₅₅ = 12.7, C₆₆ = −0.7, C₁₅ = 1.6, C₂₅ = −4.8, C₃₅ = 2.8, C₄₆ = 6.5 (atoms relaxed under strains of about 1%, x along a and y in the plane of a and b). By those the crystal would be mechanically unstable. These numbers may be far off, and don't count as results."]}, "run_times": {"this_calculation": ["Our DFT code, r²SCAN relaxation in a fixed cell for the elastic constants, 8 runs (24 atoms, 60 k-points): from 22 s (7 steps) to 47 s (9 steps) on 16 vCPUs (AMD EPYC), summing to 4.5 min."]}}